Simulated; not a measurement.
{"formula": "CaYB12", "space_group": "Fm-3m", "property": "plasma frequency and Fermi velocity", "method": {"name": "r²SCAN", "program": "The DFT code and BoltzTraP2 26.3.1", "known_error": "In our tests on 28 metals, its plasma frequencies missed the measured ones by 13% in the median and were mostly too high, most of all in the magnets Fe and FeSn, at 1.7 and 2.6 times the measured."}, "notes": ["BoltzTraP2 interpolated the bands from 145 irreducible k-points. The sums over the Fermi surface are at 300 K, without spin–orbit coupling. The plasma frequency is Drude's, unscreened. All electrons are taken to have one mean free path λ, which isn't calculated. Correlations that make electrons heavier are left out."], "structure": {"cell": {"a": 8.217}, "sites": [["Ca", "4a", 0, 0, 0], ["Y", "4b", 0.5, 0.5, 0.5], ["B", "48g", 0.1001, 0.25, 0.25]], "relaxed_in": "r²SCAN", "starting_structure": "a calculated one from the Alexandria database"}, "values": {"plasma_frequency_eV": 4.05, "rms_fermi_velocity_1e5_m_per_s": 9.37, "resistivity_times_mean_free_path_1e-16_ohm_m2": 28.3}, "ground_state": {"method": "r²SCAN", "program": "dft", "energy_above_hull_meV_per_atom": 1, "magnetic_order": "none"}, "notes_on_the_results": {"notes": ["On their own k-mesh, these sums have 0.071 states per eV and atom at the Fermi level."]}, "run_times": {"this_property": ["r²SCAN single point with band energies, 2 runs (14 atoms, 7×7×7 k-mesh): 7 s (bands at 29 k-points) and 10 s (bands at 72 k-points) on 4 vCPUs (AMD EPYC).", "r²SCAN single point with band energies, 3 runs (14 atoms, 7×7×7 k-mesh): from 6 s (bands at 145 k-points) to 9 s (bands at 320 k-points) on 16 vCPUs (AMD EPYC), summing to 22 s.", "BoltzTraP2, band interpolation and Boltzmann transport, 3 runs (14 atoms, 2 bands): from 6 s (29 irreducible k-points) to 6 s (145 irreducible k-points) on 4 vCPUs (AMD EPYC), summing to 18 s.", "Together these used 8.2 vCPU-minutes."]}}